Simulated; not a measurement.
{"formula": "SrCuIrO5", "space_group": "C2/c", "property": "band gap", "method": {"name": "HSE06, without phonons or spin–orbit coupling", "program": "dft", "known_error": "In our tests on 44 magnetic insulators of 3d metals, HSE06 missed the measured gap, mostly an edge of absorption, by 0.7 eV on average, and was usually too wide."}, "notes": ["Whether the gap is direct is judged in the zone of the magnetic cell, which is twice as large as the crystal's primitive cell and folds its bands.", "HSE06 with spin–orbit coupling isn't set up here for magnets.", "Spin–orbit coupling, which is left out, may change this gap.", "The remaining notes are on the crystal's structure and ground state.", "r²SCAN binds monovalent Cu in oxides too weakly against divalent Cu and the metal, by about 0.1 eV for each Cu atom in our test against measurement. So it makes Cu₂O unstable against CuO and Cu, though the real one is stable.", "Without a U, r²SCAN can turn an insulating oxide or halide with moments into a metal.", "The magnetic orders were compared without spin–orbit coupling, which is strong on Ir, and can change which is lowest.", "r²SCAN can give a metal moments that are too large, or that the real one lacks, and can choose the wrong order."], "caution": "Some of these results are doubtful; see the notes after them.", "values": {"band_gap_eV": 1.09, "gap_type": "indirect", "least_direct_gap_eV": 1.12, "band_gap_with_spin_orbit_eV": null}, "structure": {"cell": {"a": 6.293, "b": 9.405, "c": 7.209, "beta": 108.37}, "sites": [["Sr", "4e", 0, 0.3402, 0.25], ["Cu", "4e", 0, 0.6829, 0.25], ["Ir", "4a", 0, 0, 0], ["O", "4e", 0, 0.0743, 0.25], ["O", "8f", 0.0873, 0.1882, 0.5919], ["O", "8f", 0.19, 0.4459, 0.9436]], "relaxed_in": "r²SCAN", "starting_structure": "a calculated one from the Alexandria database"}, "ground_state": {"method": "r²SCAN", "program": "dft", "energy_above_hull_meV_per_atom": 62, "band_gap_eV": 0.0, "band_gap_with_spin_orbit_eV": 0.0, "magnetic_order": "antiferromagnetic"}, "notes_on_the_results": {"notes": ["HSE06 can hold up moments and open a false gap in a compound of a 4d or 5d metal that is really a metal, as many ruthenates and molybdates are.", "The structure was relaxed as a metal's, since r²SCAN leaves it no gap.", "The remaining notes are on the crystal's structure and ground state.", "Spin–orbit coupling takes the ground state's density of states at the Fermi level from 0.17 to 0.28 per eV per atom."]}, "run_times": {"this_property": ["HSE06 single point with band energies (32 atoms, 40 k-points, bands at 9 k-points, spin-polarised): 2.0 min on 32 vCPUs (AMD EPYC)."]}}